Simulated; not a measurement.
{"formula": "CsClO2", "space_group": "Cmcm", "property": "spin–orbit splittings at the band edges", "method": {"name": "r²SCAN with spin–orbit coupling", "program": "dft", "known_error": "In our tests on 11 semiconductors with no atom heavier than tellurium, r²SCAN's split-off energies were typically 5% under the measured ones (in Carrier and Wei, arXiv:cond-mat/0403409), while its gaps are usually too narrow, and its spin splittings have had only one test against measurement (Sakano et al., arXiv:1205.3005)."}, "notes": ["The bands, and so the gap, were made self-consistent with spin–orbit coupling, with no atom moved.", "The crystal has an inversion, which with time reversal keeps every level twofold, so no band's spins are split.", "Coordinates of k are in the reciprocal axes of the conventional cell.", "The remaining notes are on the crystal's structure and ground state.", "The gap in r²SCAN is typically 20 to 30% too narrow, by our tests."], "values": {"r²SCAN_gap_without_the_coupling_eV": 2.85, "r²SCAN_gap_with_the_coupling_eV": 2.85, "valence_top_at": "Γ", "conduction_bottom_at": "zone-boundary point k = (0, 1, 0)", "valence_spin_splitting_meV": 0, "valence_spin_splitting_coefficient_α_eV_Å": 0, "conduction_spin_splitting_meV": 0, "conduction_spin_splitting_coefficient_α_eV_Å": 0}, "structure": {"cell": {"a": 6.571, "b": 6.642, "c": 8.469}, "sites": [["Cs", "4a", 0, 0, 0], ["Cl", "4c", 0, 0.4667, 0.25], ["O", "8g", 0.1951, 0.3298, 0.25]], "relaxed_in": "r²SCAN", "starting_structure": "a calculated one from the Materials Project"}, "ground_state": {"method": "r²SCAN", "program": "dft", "energy_above_hull_meV_per_atom": 358, "magnetic_order": "none"}, "notes_on_the_results": {"notes": ["Without the coupling, neither edge is a threefold level that lies clear of the other bands, so no split-off energy is given."]}, "run_times": {"this_property": ["r²SCAN+SOC single point with band energies (8 atoms, 75 k-points, with a search for the band edges over many further k-points): 7 s on 16 vCPUs (AMD EPYC)."]}}